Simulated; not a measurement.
{"formula": "MgIrF6", "space_group": "P312", "property": "magnetocrystalline anisotropy and orbital moments", "method": {"name": "r²SCAN with spin–orbit coupling", "program": "dft", "known_error": "Our tests hardly cover such a crystal, and so don't give its error."}, "notes": ["In the calculated order, spins are opposed in all of the Ir–Ir pairs at 4.65 Å and in none at 4.85 Å. The real crystal's pattern can be another.", "With 4d and 5d ions we have set three insulators against measurements, whose sizes are uncertain by a factor of two or three. For SrRu₂O₆ and NaOsO₃ r²SCAN gave the measured easy axis, but a smaller size, by up to about five times, or fifteen with canting left out. For (NH₄)₂ReF₆, with rubidium standing in for its ammonium, it gave about twice the size that a powder's susceptibility suggests, and the other sign.", "The finest k-mesh has 324 points, with a smearing of 0.05 eV.", "The anisotropy is for 0 K, and includes the dipolar energy.", "The remaining notes are on the crystal's structure and ground state.", "With spin–orbit coupling a gap in r²SCAN is usually too narrow, so it needn't be nearer the real one than the gap without.", "The magnetic orders were compared without spin–orbit coupling, which is strong on Ir, and can change which is lowest.", "r²SCAN can choose the wrong magnetic order, or give one to a crystal that really has none."], "caution": "Some of these results are doubtful; see the notes after them.", "structure": {"cell": {"a": 4.845, "c": 4.651}, "sites": [["Mg", "1a", 0, 0, 0], ["Ir", "1d", "1/3", "2/3", 0.5], ["F", "6l", 0.0136, 0.3413, 0.2513]], "relaxed_in": "r²SCAN", "starting_structure": "a calculated one from the Alexandria database"}, "values": {"anisotropy_constant_MJ_per_m3": -21.4, "anisotropy_energy_meV_per_magnetic_atom": -13, "easy_plane_at_right_angles_to": "c", "direction_is_clear_of_the_known_error": null}, "ground_state": {"method": "r²SCAN", "program": "dft", "energy_above_hull_meV_per_atom": 15, "magnetic_order": "antiferromagnetic"}, "notes_on_the_results": {"notes": ["These values may be far off, even in sign, since it is an insulator whose Ir has 3 of one spin's d orbitals, and 2 of the other's, over 80% full.", "The anisotropy is from self-consistent runs with spin–orbit coupling, since second variation fails for it. In r²SCAN, without the coupling, the spin moments within atomic spheres are Ir ±0.52, F ±0.04 μB. Without spin–orbit coupling, and on a rough k-mesh, the gap is about 0.6 eV. With the coupling, the narrowest in the self-consistent runs is 0.36 eV.", "The spins come out lying in the plane at right angles to c. Along c they cost 12.61 meV per magnetic atom more, so K = −21.36 MJ/m³.", "No orbital moments are given, since they come from second variation, which fails for this crystal.", "The remaining notes are on the crystal's structure and ground state.", "The crystal lies 15 meV per atom above another structure of this formula, one built by analogy with a form of MgRhF₆, in space group R-3.", "Without a U, the gap in r²SCAN of a compound with moments on an open d shell can be several times too narrow.", "Spin–orbit coupling takes the ground state's largest spin moment from 0.51 to 0.32 μB."]}, "run_times": {"this_property": ["r²SCAN single point with force-theorem magnetic anisotropy, stopped by an error (16 atoms, 108 k-points, spin-polarised): 26 s on 16 vCPUs (AMD EPYC).", "r²SCAN single point (16 atoms, 108 k-points, spin-polarised): 46 s on 4 vCPUs (Intel Xeon).", "pymatgen, Ewald sums of magnetic dipoles: 1 s on 4 vCPUs (AMD EPYC).", "r²SCAN+SOC single point, 4 runs (16 atoms): from 74 s (108 k-points) to 4.7 min (324 k-points) on 16 vCPUs (Intel Xeon), summing to 12 min.", "Together these used 3.3 vCPU-hours."]}}